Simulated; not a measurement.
{"formula": "VAgGa", "space_group": "P2_1/m", "property": "plasma frequency and Fermi velocity", "method": {"name": "r²SCAN", "program": "The DFT code and BoltzTraP2 26.3.1", "known_error": "In our tests on 28 metals, its plasma frequencies missed the measured ones by 13% in the median and were mostly too high, most of all in the magnets Fe and FeSn, at 1.7 and 2.6 times the measured."}, "notes": ["BoltzTraP2 interpolated the bands from 320 irreducible k-points. The sums over the Fermi surface are at 300 K, without spin–orbit coupling. The plasma frequency is Drude's, unscreened. All electrons are taken to have one mean free path λ, which isn't calculated. Correlations that make electrons heavier are left out.", "These are the figures of the magnetic order that is given, and can change much with that order.", "The remaining notes are on the crystal's structure and ground state.", "r²SCAN's large moments on V made several metals' volumes over 5% too large in our tests."], "caution": "The crystal's structure or ground state is in some doubt; see the notes after the results.", "structure": {"cell": {"a": 2.825, "b": 4.414, "c": 7.497, "beta": 96.91}, "sites": [["V", "2e", 0.1275, 0.25, 0.0937], ["Ag", "2e", 0.7305, 0.25, 0.4296], ["Ga", "2e", 0.3997, 0.25, 0.7831]], "relaxed_in": "r²SCAN", "starting_structure": "a calculated one from the Alexandria database"}, "values": {"plasma_frequency_eV": 2.99, "rms_fermi_velocity_1e5_m_per_s": 4.11, "resistivity_times_mean_free_path_1e-16_ohm_m2": 24.3, "lowest_plasma_frequency_eV": 1.3, "highest_plasma_frequency_eV": 4.33, "resistivity_times_mean_free_path_along_best_axis_1e-16_ohm_m2": 12.3, "resistivity_times_mean_free_path_along_worst_axis_1e-16_ohm_m2": 98.5}, "ground_state": {"method": "r²SCAN", "program": "dft", "energy_above_hull_meV_per_atom": 71, "magnetic_order": "antiferromagnetic"}, "notes_on_the_results": {"notes": ["The plasma frequency is 4.33 eV along b, 2.52 at 13° from the normal to the bc plane and 1.30 at 13° from c, with a root mean square of 2.99. On their own k-mesh, these sums have 0.31 states per eV and atom at the Fermi level.", "The resistivity times λ is 12.3 × 10⁻¹⁶ Ω m² along b, 31.2 at 12° from the normal to the bc plane and 98.5 at 12° from c, with a harmonic mean of 24.3.", "The remaining notes are on the crystal's structure and ground state.", "Only some starts reach its moments, and DFT often gives such a metal moments that the real one lacks, so this one's may not be real."]}, "run_times": {"this_property": ["r²SCAN single point with band energies, 3 runs (12 atoms, 480 k-points, spin-polarised): from 29 s (bands at 117 k-points) to 62 s (bands at 320 k-points) on 16 vCPUs (Intel Xeon), summing to 2.1 min.", "BoltzTraP2, band interpolation and Boltzmann transport, 2 runs (12 atoms, 12 bands): 5 s (117 irreducible k-points) and 6 s (320 irreducible k-points) on 4 vCPUs (AMD EPYC).", "Together these used 34 vCPU-minutes."]}}